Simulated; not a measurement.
{"formula": "Cs2Ag2PuSe4", "space_group": "C2/m", "property": "refractive index and optical absorption", "method": {"name": "r²SCAN+rVV10 by independent particles, moved to HSE06's gap, without excitons, local fields, phonons or spin–orbit coupling", "program": "dft", "known_error": "We have no test on magnets, and in our tests on 54 other crystals with direct gaps over 1.2 eV, it missed the refractive index measured below the gap by 3% on average."}, "notes": ["In a magnet one shift for all transitions is crude, and those within an ion's own shell, which colour many such crystals, are missing. With Pu, spin–orbit coupling could lower the edge by anything from almost nothing to about 1.2 eV, and no value from this spectrum is corrected for that. If p, d or f levels of Pu form a band edge, spin–orbit coupling mixes them, which can brighten a weak or forbidden transition, though not one that parity forbids, and can shrink the spread between polarisations. r²SCAN+rVV10 misplaces the f levels of Pu, so the transitions from or to them are unreliable.", "Spin–orbit coupling, which is left out, splits a partly filled f shell, and may change the gap and this spectrum markedly.", "The onsets share the error of HSE06's gap. We have no test on such magnets, and in our tests on four magnetic dioxides of actinides HSE06 missed the measured gap by 0.3 eV on average.", "The remaining notes are on the crystal's structure and ground state.", "A partly filled 5f shell has several states in r²SCAN, and a calculation can end in one that is up to 0.1 eV per atom above the lowest, with another gap and another ranking of the magnetic orders.", "r²SCAN puts the filled 5f levels of plutonium too high and the empty ones too low, so the real gap may be much wider than r²SCAN's.", "r²SCAN+rVV10 can choose the wrong magnetic order, or give one to a crystal that really has none."], "caution": "Some of these results are doubtful; see the notes after them.", "values": {"refractive_index_at_long_wavelengths": 2.71, "electronic_permittivity": 7.34, "refractive_index_at_589_nm": 2.46, "refractive_index_at_589_nm_by_polarisation": {"along b": 2.38, "at 11° from a": 2.43, "at 30° from c": 2.57}, "birefringence_at_long_wavelengths": 0.563, "birefringence_at_589_nm": 0.19, "abbe_number": null, "onset_of_direct_absorption_at_1_per_μm_eV": 1.14, "onset_above_band_gap_eV": 0.42, "onset_of_direct_absorption_at_10_per_μm_eV": 1.23, "direct_absorption_at_589_nm_per_μm": 5.4, "efficiency_of_an_ideal_solar_cell_0.5_μm_thick_by_direct_absorption_percent": 17.9}, "structure": {"cell": {"a": 15.569, "b": 4.289, "c": 8.388, "beta": 108.64}, "sites": [["Cs", "4i", 0.1353, 0, 0.5682], ["Ag", "4i", 0.3185, 0, 0.0198], ["Pu", "2a", 0, 0, 0], ["Se", "4i", 0.1889, 0, 0.1784], ["Se", "4i", 0.4875, 0, 0.2219]], "relaxed_in": "r²SCAN+rVV10", "starting_structure": "a calculated one from the Alexandria database"}, "ground_state": {"method": "r²SCAN+rVV10", "program": "dft", "energy_above_hull_meV_per_atom": 0, "magnetic_order": "antiferromagnetic", "kind_of_order_is_decided_in_this_method": false}, "notes_on_the_results": {"notes": ["Every transition is moved up by 0.44 eV, which makes the least direct gap 0.97 eV, as in HSE06. The band gap in HSE06 is 0.73 eV, and without phonons nothing is absorbed between the two.", "The transition across r²SCAN+rVV10's least direct gap is weak: its Kane energy 2|p|²/m is 0.01 eV, as a mean over polarisations. The first transition at that point whose mean Kane energy is 1 eV or more lies 3.02 eV higher.", "Some polarisation reaches 1 per μm at 1.12 eV, and at 1.39 eV all of them do, a spread of 0.27 eV. The first polarisation lies along b and the last nearly perpendicular to the ab plane, 90° apart.", "Up to 8 eV, the mean ε₂, smoothed by 0.1 eV, has peaks of 4.9 at 1.4 eV, 5.2 at 4.0 eV and 5.6 at 6.4 eV.", "Light of 589 nm lies above the direct gap, so the index there is the real part of a complex one, which we haven't tested and which can change fast with the wavelength. The mean index rises by 0.3277 from 656 to 486 nm, for an Abbe number of 4.5, which doesn't count, since the crystal absorbs at or near those wavelengths.", "Sunlight (AM1.5G) offers 59.3 mA/cm² above the band gap of 0.73 eV, of which a film 500 nm thick on a mirror, with no reflection at its front, absorbs 44.2 by direct transitions. With only the radiative loss of a perfect absorber with that gap, a film's efficiency would be 17.9%.", "The remaining notes are on the crystal's structure and ground state.", "The ground state's moments on plutonium are the spins alone, without the orbital moments that spin–orbit coupling brings. The real moments on plutonium, and their order, may be quite different, or they may vanish.", "The magnetic order is undecided, since the lowest states are too close to rank with confidence.", "The ground state's band edges weren't searched for again with spin–orbit coupling, so its gap with that may be too wide."]}, "run_times": {"this_property": ["HSE06 single point with band energies, 3 runs (18 atoms, 25 k-points, bands at 5 k-points, spin-polarised): 14 to 27 min each on 32 vCPUs (Intel Xeon), summing to 65 min.", "PBEsol+U single point, 2 runs (18 atoms, 12 k-points, spin-polarised): 44 to 80 s each on 4 vCPUs (Intel Xeon).", "PBEsol+U single point (18 atoms, 12 k-points, spin-polarised): 5.7 min on 16 vCPUs (Intel Xeon).", "PBEsol+U search for the lowest filling of the orbitals (18 atoms, 12 k-points, spin-polarised, light settings): 18 min on 4 vCPUs (Intel Xeon).", "r²SCAN+rVV10 single point with independent-particle optics, 2 runs (18 atoms, 80 k-points, spin-polarised): 3.1 min (1 k-point for the optics, 53 empty bands) and 58 min (118 empty bands, k·p interpolation between the k-points) on 16 vCPUs (Intel Xeon).", "Together these used 54 vCPU-hours."]}}